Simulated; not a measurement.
{"formula": "Sr3LaNi2O8", "space_group": "Amm2", "property": "electric field gradients and quadrupole couplings", "method": {"name": "r²SCAN+U (U = 2.4 eV on Ni)", "program": "our DFT code", "known_error": "In our tests on 74 crystals, none a known magnet or with a U, 83 quadrupole couplings lay typically 10% from the measured ones, but small ones can be far off, and in four salts with nearly degenerate d orbitals Fe's Mössbauer splittings were mostly 1.6 to 3 times too large."}, "notes": ["The gradients are for atoms at rest. Vzz is the tensor's principal value of largest size. A coupling is the size of eQVzz/h, for the isotope's tabulated quadrupole moment Q (Stone, IAEA, INDC(NDS)-0833, 2021). A site's number counts its element's sites in the structure's order.", "The gradients are those of the magnetic state, whose order, uneven filling of the orbitals or slight distortion can give a site a gradient or an asymmetry that the structure's symmetry forbids. Where it makes a site's atoms differ, the largest is given. An NQR line leaves out the hyperfine field of that order, which would split it.", "The remaining notes are on the crystal's structure and ground state.", "r²SCAN+U can choose the wrong magnetic order, or give one to a crystal that really has none."], "caution": "Some of these results are doubtful; see the notes after them.", "structure": {"cell": {"a": 5.41, "b": 5.415, "c": 12.275}, "sites": [["Sr", "2a", 0, 0, 0], ["Sr", "2a", 0, 0, 0.2802], ["Sr", "2b", 0.5, 0, 0.4964], ["La", "2b", 0.5, 0, 0.7773], ["Ni", "2a", 0, 0, 0.6367], ["Ni", "2b", 0.5, 0, 0.1359], ["O", "2a", 0, 0, 0.4815], ["O", "2a", 0, 0, 0.797], ["O", "2b", 0.5, 0, 0.2946], ["O", "2b", 0.5, 0, 0.9748], ["O", "8f", 0.2544, 0.2455, 0.6414]], "relaxed_in": "r²SCAN+U (U = 2.4 eV on Ni)", "starting_structure": "a calculated one from the Materials Project"}, "values": {"sites": {"Sr1": {"Vzz_1e21_V_per_m2": -1.12, "asymmetry": 0.87, "isotope": "87Sr", "quadrupole_coupling_size_MHz": 8.28, "highest_NQR_line_MHz": 1.29}, "Sr2": {"Vzz_1e21_V_per_m2": -1.23, "asymmetry": 0.33, "isotope": "87Sr", "quadrupole_coupling_size_MHz": 9.08, "highest_NQR_line_MHz": 1.5}, "Sr3": {"Vzz_1e21_V_per_m2": -1.67, "asymmetry": 0.63, "isotope": "87Sr", "quadrupole_coupling_size_MHz": 12.3, "highest_NQR_line_MHz": 1.98}, "La": {"Vzz_1e21_V_per_m2": -7.38, "asymmetry": 0.13, "Vzz_axis": "along c (towards a neighbouring O)", "isotope": "139La", "quadrupole_coupling_size_MHz": 36.8, "highest_NQR_line_MHz": 7.86}, "Ni1": {"Vzz_1e21_V_per_m2": -1.02, "asymmetry": 0.18, "isotope": "61Ni", "quadrupole_coupling_size_MHz": 4.0, "highest_NQR_line_MHz": 2.01}, "Ni2": {"Vzz_1e21_V_per_m2": 0.7, "asymmetry": 0.3, "isotope": "61Ni", "quadrupole_coupling_size_MHz": 2.73, "highest_NQR_line_MHz": 1.38}, "O1": {"Vzz_1e21_V_per_m2": 11.5, "asymmetry": 0.01, "isotope": "17O", "quadrupole_coupling_size_MHz": 7.12, "highest_NQR_line_MHz": 2.14}, "O2": {"Vzz_1e21_V_per_m2": 8.65, "asymmetry": 0.22, "isotope": "17O", "quadrupole_coupling_size_MHz": 5.36, "highest_NQR_line_MHz": 1.59}, "O3": {"Vzz_1e21_V_per_m2": 9.9, "asymmetry": 0.19, "isotope": "17O", "quadrupole_coupling_size_MHz": 6.13, "highest_NQR_line_MHz": 1.83}, "O4": {"Vzz_1e21_V_per_m2": 8.97, "asymmetry": 0.01, "isotope": "17O", "quadrupole_coupling_size_MHz": 5.55, "highest_NQR_line_MHz": 1.66}, "O5": {"Vzz_1e21_V_per_m2": 16.2, "asymmetry": 0.16, "isotope": "17O", "quadrupole_coupling_size_MHz": 10.0, "highest_NQR_line_MHz": 2.98}}}, "ground_state": {"method": "r²SCAN+U", "program": "our DFT code", "energy_above_hull_meV_per_atom": 0, "magnetic_order": "ferromagnetic", "kind_of_order_is_decided_in_this_method": false}, "notes_on_the_results": {"notes": ["The gradient at Ni1 and Ni2 is less sure than the known error says. In our repeats of gradients over 0.3 × 10²¹ V/m² that passed our other checks, our DFT code's and VASP's sizes differed by over a quarter at 17 of 48 sites of Ni and 12 of 44 of Ir, against 4% of all others.", "At Sr1, Sr2, Sr3, Ni1, Ni2, O1, O2, O3, O4 and O5, a coarser mesh of k-points may change the gradient by up to a quarter, or by 0.04 × 10²¹ V/m² where it is small.", "Where the asymmetry is near 1, Vzz's sign and axis say little.", "The remaining notes are on the crystal's structure and ground state.", "The magnetic order is undecided, since the lowest states are too close to rank with confidence.", "The electrons with a U may settle in several states, and this is the lowest that a search found in this cell.", "The crystal comes out as a metal with its U, which suits insulators: a U favours moments, and an order of charges or orbitals that would open a gap can be missed."]}, "run_times": {"this_property": ["Our DFT code, r²SCAN+U single point with electric field gradients, 2 runs (14 atoms, spin-polarised): 65 s (504 k-points) and 1.9 min (1,008 k-points) on 16 vCPUs (AMD EPYC)."]}}